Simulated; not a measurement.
{"formula": "Ti3V3N", "space_group": "Fd-3m", "property": "plasma frequency and Fermi velocity", "method": {"name": "r²SCAN", "program": "The DFT code and BoltzTraP2 26.3.1", "known_error": "In our tests on 28 metals, its plasma frequencies missed the measured ones by 13% in the median and were mostly too high, most of all in the magnets Fe and FeSn, at 1.7 and 2.6 times the measured."}, "notes": ["BoltzTraP2 interpolated the bands from 969 irreducible k-points. The sums over the Fermi surface are at 300 K, without spin–orbit coupling. The plasma frequency is Drude's, unscreened. All electrons are taken to have one mean free path λ, which isn't calculated. Correlations that make electrons heavier are left out."], "values": {"plasma_frequency_eV": 1.98, "rms_fermi_velocity_1e5_m_per_s": 1.4, "resistivity_times_mean_free_path_1e-16_ohm_m2": 19.1}, "structure": {"origin_choice": 2, "cell": {"a": 11.429}, "sites": [["Ti", "48f", 0.4412, 0.125, 0.125], ["V", "16c", 0, 0, 0], ["V", "32e", 0.2072, 0.2072, 0.2072], ["N", "16d", 0.5, 0.5, 0.5]], "relaxed_in": "r²SCAN", "starting_structure": "a calculated one from the Alexandria database"}, "ground_state": {"method": "r²SCAN", "program": "dft", "energy_above_hull_meV_per_atom": 83, "magnetic_order": "none"}, "notes_on_the_results": {"notes": ["On their own k-mesh, these sums have 1.03 states per eV and atom at the Fermi level."]}, "run_times": {"this_property": ["r²SCAN single point with band energies, 12 runs (28 atoms, 5×5×5 k-mesh): from 15 s (bands at 16 k-points) to 2.5 min (bands at 320 k-points) on 16 vCPUs (Intel Xeon), summing to 15 min.", "BoltzTraP2, band interpolation and Boltzmann transport, 6 runs (28 atoms, 20 bands): from 5 s (16 irreducible k-points) to 46 s (969 irreducible k-points) on 4 vCPUs (AMD EPYC), summing to 86 s.", "Together these used 4.2 vCPU-hours."]}}